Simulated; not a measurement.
{"formula": "K2P2O5F2", "space_group": "C2/c", "property": "lattice thermal conductivity", "of": {"temperature_K": 300}, "method": {"name": "the phonons' Boltzmann equation with three-phonon, four-phonon and isotope scattering, and wave-like tunnelling between branches, on forces from r²SCAN", "program": "The DFT code, phono3py 4.13 and FourPhonon 1.3, with our own scripts for the force constants", "known_error": "In our tests near 300 K, some in PBEsol, crystals that were too anharmonic for this method or had imaginary modes came out at 0.3 to 4 times the measured value."}, "notes": ["An element's sites are numbered in the order in which the structure lists them.", "Wavevectors q are in the reciprocal axes of the conventional cell.", "The remaining notes are on the crystal's structure and ground state.", "The gap in r²SCAN is typically 20 to 30% too narrow, by our tests."], "caution": "Some of these results are doubtful; see the notes after them.", "structure": {"cell": {"a": 12.594, "b": 7.552, "c": 7.229, "beta": 91.77}, "sites": [["K", "8f", 0.1406, 0.1357, 0.3666], ["P", "8f", 0.098, 0.3026, 0.8596], ["O", "4e", 0, 0.604, 0.25], ["O", "8f", 0.0609, 0.2005, 0.0205], ["O", "8f", 0.1707, 0.2164, 0.7291], ["F", "8f", 0.1527, 0.4782, 0.9315]], "relaxed_in": "r²SCAN", "starting_structure": "a measured one from the Crystallography Open Database"}, "values": {"conductivity_W_per_m_K": null}, "ground_state": {"method": "r²SCAN", "program": "dft", "energy_above_hull_meV_per_atom": 0, "magnetic_order": "none"}, "notes_on_the_results": {"notes": ["The conductivity isn't settled, since the calculation gives its phonons a mean width of 13.2% of their frequencies, which is too wide for the method, whose limit is 8%. That width may be the method's error, since the crystal has stiff bonds, with phonons up to 1328 cm⁻¹, and where such bonds swing, as in a molecular ion, this method can overstate four-phonon scattering. Without four-phonon scattering, whose calculated rates are unsure once they are so high, the mean width would be 3.7%. The fitted force constants give no imaginary phonon.", "The solution itself came to 0.70 W/(m K), as a mean over directions. That and the figures below may be far off, and count as no values. In our tests, crystals that were too anharmonic mostly came out at 0.4 to 0.9 times their measured conductivities, but CuI at 4 times. The force constants were fitted to the forces in 70 randomly displaced supercells, with Born charges found by perturbation theory with r²SCAN.", "By direction, the solution came to 0.77 W/(m K) along a, 0.47 along b and 0.85 along c, and its principal values are 0.47, 0.70 and 0.91. The lowest lies along b.", "The heat capacity is 1.88 MJ/(m³ K). In displacements as large as classical thermal motion's, the cubic forces are 15% of the harmonic ones. The strongest bonds set that figure, which says little of a loosely held atom. Over all the modes, most of which carry little heat, the phonons' widths are on average 13.2% of their frequencies, and would be 3.7% without four-phonon scattering. Four-phonon collisions make 45% of the scattering of those that carry the heat.", "Half of the heat is carried by phonons below 37 cm⁻¹, and nine tenths below 512, in a spectrum that reaches 1328 and whose widest gap runs from 552 to 721. Half is carried by free paths of over 3.6 nm, in modes that hold 1.0% of the heat capacity. Half is carried by phonons that are faster than 1.8 km/s, and half by those that live longer than 2.1 ps. These medians follow whichever modes still carry the heat, so more scattering can raise them.", "By frequency, in steps of 100 cm⁻¹ from zero, the shares of the heat are 74, 11, 0, 0, 1 and 12%, with 2% above 600. By branch, counted from the lowest at each wavevector, the first 6 carry 20, 25, 19, 4, 1 and 2%, and the other 60 together 29%.", "These are the 8 modes with the largest shares of the heat on this mesh of 294 wavevectors, each with its number of equivalent wavevectors, its frequency, speed and lifetime, and their joint share: branch 2 at q = (0, 0, 1/7), ×2, 14 cm⁻¹, 2.8 km/s, 12 ps, 3.7%; branch 3 at q = (1/3, 0, 0), ×2, 37 cm⁻¹, 4.1 km/s, 3.1 ps, 3.1%; branch 2 at q = (0, 1/7, 0), ×2, 13 cm⁻¹, 2.1 km/s, 16 ps, 2.8%; branch 3 at q = (0, 1/7, 1/7), ×4, 35 cm⁻¹, 3.5 km/s, 3.0 ps, 2.7%; branch 3 at q = (1/3, 1/7, 1/7), ×4, 34 cm⁻¹, 3.4 km/s, 2.8 ps, 2.5%; branch 3 at q = (0, 0, 1/7), ×2, 29 cm⁻¹, 4.0 km/s, 3.4 ps, 2.2%; branch 1 at q = (0, 0, 1/7), ×2, 12 cm⁻¹, 1.9 km/s, 16 ps, 2.2%; branch 3 at q = (0, 1/7, 0), ×2, 23 cm⁻¹, 3.5 km/s, 4.2 ps, 1.9%. The modes nearest Γ also stand for the longer waves that the mesh misses, so their shares, and those of the lowest frequencies, depend on the mesh. The four-phonon rates are sampled at random, so the lifetime and share of a mode that is scattered mostly that way can be far off.", "It would be 59% higher without four-phonon scattering, the same with one isotope of each element, and the same by relaxation times, which treat every collision as resisting the flow. Tunnelling between modes gives 53% of it, or 0.37 W/(m K), which is left out of the shares of the heat above. Our own correction for the longest sound waves, which phono3py's mesh samples poorly, gives 7% of the conductivity. In grains of 100 nm, whose walls scatter every phonon, it is 0.67 W/(m K), or 96% as much. That includes 0.37 W/(m K) of tunnelling, which was calculated again with the walls' scattering added to the modes' widths. Of the heat in those grains, tunnelling aside, half is carried below 38 cm⁻¹ and nine tenths below 513, and the lowest three branches carry 62%. With tunnelling, the conductivity within such a grain is 0.75 W/(m K) along a, 0.46 along b and 0.82 along c. Tunnelling isn't calculated again for the mean values without four-phonon scattering and with one isotope of each element, but is held at 0.37 W/(m K).", "By the fitted force constants, the lowest optical mode at Γ is 40 cm⁻¹, with 32% of its kinetic energy on F, 27% on K, 22% on O and 19% on P; and the lowest mode of the waves that double the cell, at the zone-boundary point q = (1, 0, 0), is 27 cm⁻¹, moving the atoms mostly along c, with 33% of its kinetic energy on O (15% on O2 and 13% on O3), 31% on K, 24% on P and 12% on F. Under 40 cm⁻¹ the fit can be off by tens of cm⁻¹, and can hide a weak instability. A mode can be low because its atoms are heavy, so these shares needn't show which atom is held most loosely.", "At 300 K its phonons are strongly damped. Heat then also shifts their frequencies, which is left out, and can change the value by a third or more. The widths and the four-phonon share may be too high, and the conductivity too low, since the crystal has stiff bonds, with phonons up to 1328 cm⁻¹, and where such bonds swing, as in a molecular ion, this method can overstate four-phonon scattering.", "A separate calculation of its harmonic spectrum, by frozen waves, found no imaginary mode at its own wavevectors."]}, "run_times": {"this_property": ["Drawing of randomly displaced supercells: 2 s on 4 vCPUs (AMD EPYC).", "r²SCAN single point, 72 runs: from 7 s (88 atoms, 2 k-points) to 28 s (110 atoms, 2×2×2 k-mesh) on 16 vCPUs, summing to 16 min.", "r²SCAN single point, 2 runs (66 atoms, 2 k-points): 14 to 15 s each on 4 vCPUs (AMD EPYC).", "r²SCAN DFPT permittivity and Born charges with their ground state (22 atoms, 30 k-points, further k-points of its own for the field's response): 16 s on 16 vCPUs (AMD EPYC).", "phono3py and FourPhonon, phonon Boltzmann transport with three-phonon scattering and randomly sampled four-phonon processes, after a fit of force constants to given forces (22 atoms, 294 three-phonon q-points): 8.2 min on 16 vCPUs (AMD EPYC).", "Together these used 6.5 vCPU-hours."]}}